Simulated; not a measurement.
{"series": "Guests put into the same voids of amorphous Ta₂N, in which only the guest changes", "guest": "K", "host": "amorphous Ta₂N", "what": "One extra K atom, put in turn into each cell's roomiest void and the roomiest that lies 4.5 Å or more from that, and the lowest way that was found out of the place in which it comes to rest. That can be the site of a host atom, which it has pushed away. These are single hops, often uphill or with neighbours moving too, and not a path across the film.", "method": "Plane-wave PAW DFT in our DFT code, in neutral cells at the host's own lattice, with a Gaussian smearing of 0.1 eV and no vibrational terms. r²SCAN relaxed the atoms to about 0.025 eV/Å, and ran climbing-image elastic bands to 0.06, at the one k-point (¼, ¼, ¼) and without the program's default test that a top has only one unstable direction. Its energies are single points with a search for lower electronic states, on a shifted 2×2×2 mesh, with a smooth cutoff centred on 510 eV, and are extrapolated to no smearing. PBEsol and RPBE have the same structures, scaled to the host's volume in that functional, with no relaxation or search of their own, so a very low barrier can come out negative. They start from r²SCAN's state, or for a foreign guest from V to Ni afresh, with a moment on it.", "search": "The learned potential PET-MAD-S 1.6 let the guest fall, up to six times, to any lower state that it found within 2 Å or behind a barrier under 0.3 eV. It then pulled it in up to 16 directions until it rested in a well 2 Å or more away, and relaxed up to six of those paths. r²SCAN ran up to four of the lowest. From r²SCAN's start, another learned potential then made bands to up to 32 points around the guest, and r²SCAN ran up to three of the lowest. Where r²SCAN met a lower start, both searches proposed again from there, for up to six rounds in all. r²SCAN's lowest band from the last start that moves the guest 1.8 Å or more is given, with any that ends in a well preferred.", "definitions": "The solution energy is the cell's with the guest, less the host's and that of an atom of the guest's element. Where the host relaxed to a lower state once the guest was taken out, that state is the reference (host_settled_by_eV). The barrier is the path's top over its start, and the top over the element is the sum of those two. Any settling of the glass along the path counts in its top and end. Where the guest's resting place includes the chief moves of a still lower state, which the same cell reached once a guest was taken out in another run, that one is the reference (host_settled_in_another_run_by_eV). An element's reference is its crystal, relaxed in each functional: body-centred cubic K. A rate is (kT/h) exp(−barrier/kT), with that prefactor assumed, for a guest that is already at the start. It ignores the hop back, and so is no rate of diffusion. Neighbours lie within 0.45 Å of the sum of the two covalent radii. Charges and volumes are Bader's, and are null where the program warned of unstable basins at or beside the guest, and for Be, whose charges proved erratic. Moments are Hirshfeld's, and in a host that is otherwise no magnet a small one on the cell alone may be an artefact. atoms_near lists those within 3.6 Å of the guest, by their x, y and z from it in Å. band is at the one k-point, and gives each image's distance of the guest from its start in Å, and its energy in eV. Of the other bands, an unfinished one was usually stopped as too high, so its top is no saddle, and one to no well ends under 0.05 eV below its top. band's_warnings are the program's own codes. estimated_change_at_a_relaxed_volume_eV comes from the pressures and the bulk modulus, and isn't included in any value.", "lab_check": "This missed its check. It rests on three loose measurements of Cu's activation energy, with a mark of 25% on average. The last probably includes the energy of solution, and our mean top over the element is 58% under it. We found no value that we could use for amorphous Ta–N, Ta–Si–N, Ti–Si–N, W–N or a carbide. In 32 scored cases in metallic glasses the same barrier was on average 53% off, and too low in all. So these single hops' barriers and rates shouldn't be taken for those of long-range diffusion. No solution energy was checked.", "known_errors": "Sites differ, so in nitrides and carbides a case's mean solution energy has a standard error of about 0.24 eV (34% of its typical size), and its mean barrier one of 0.23 eV (18%). In other hosts those are 0.16 eV (26%) and 0.18 eV (16%). A missed path leaves a barrier too high, and a missed site leaves a solution energy too high and usually its barrier too low. A settling of the glass that no run exposed counts as binding, and leaves a solution energy too low. The later rounds of the search lowered the first round's top by over 0.1 eV in 161 of 791 voids. In 5% of hops the motion across the top is chiefly the host's, so the barrier of the guest's own step may differ. In 15 cases, a search twice as hard from another seed moved 90 solution energies by a mean of 0.24 eV (31% of their mean size): 22 down and 14 up by over 0.1 eV, and at worst by 2.0. It moved 88 barriers by a mean of 0.29 eV (22% of their mean size): 22 down and 24 up by over 0.1 eV, and at worst by 2.5. It moved those 15 cases' mean barriers by a mean of 0.16 eV (12% of their mean size). Going from the one k-point to the mesh moved 1309 barriers of voids and vacancies by a mean of 0.05 eV (5% of their mean size), and a 3×3×3 mesh then moved 16 voids' barriers by a mean of 0.02 eV (1% of their mean size). VASP's r²SCAN, on the same structures, differed from 23 barriers by a mean of 0.005 eV (0.5% of their mean size). The test of a top's order left 13 voids' barriers unchanged, 12 of them in metallic glasses. Three more, in trial cells of nitrides, gave no comparison, as the repeat found a lower start. No larger cell was tried.", "the_host": {"cells": "3 periodic cells with no surface, chosen from four or five for a low energy and no strong Bragg peak, though so small a cell can be partly ordered or demixed. Learned potentials quenched them from the melt (NEP89, under 1 GPa, at about 600 K/ps; PET-MAD-S 1.6 at about 3000 K/ps), with springs to keep hot anions from pairing. The learned PET-MAD-S 1.6 annealed each briefly and kept whichever of 460 or more local disturbances, swaps of unlike atoms among them, lowered it, and r²SCAN relaxed it to about zero stress. Such a glass can still settle further, and a deposited film can be more porous, less pure or crystalline.", "atoms_in_a_cell": {"N": 36, "Ta": 72}, "in_r²SCAN_without_spin": {"density_g_cm3": 14.87, "one_cell's_rough_bulk_modulus_GPa": 240, "states_at_the_Fermi_level_per_eV_and_atom": 0.42, "mean_Bader_charges_e": {"N": -1.76, "Ta": 0.88}}}, "over_the_voids": {"solution_energy_eV": {"count": 6, "mean": {"r²SCAN": 3.49, "PBEsol": 3.45, "RPBE": 3.68}, "r²SCAN's_range": [2.16, 6.91], "r²SCAN's_standard_error": 0.76, "methods'_agreement_beyond_0.05_eV": {"on_each_member's_sign": {"agree": 6, "disagree": 0}, "on_each_pair's_order": {"agree": 15, "disagree": 0}}}, "barrier_eV": {"count": 6, "mean": {"r²SCAN": 2.84, "PBEsol": 2.75, "RPBE": 2.65}, "r²SCAN's_range": [0.66, 5.96], "r²SCAN's_standard_error": 0.98, "methods'_agreement_beyond_0.05_eV": {"on_each_member's_sign": {"agree": 6, "disagree": 0}, "on_each_pair's_order": {"agree": 15, "disagree": 0}}}, "top_over_the_element_eV": {"count": 6, "mean": {"r²SCAN": 6.33, "PBEsol": 6.2, "RPBE": 6.33}, "r²SCAN's_range": [3.52, 8.59], "r²SCAN's_standard_error": 0.93, "methods'_agreement_beyond_0.05_eV": {"on_each_member's_sign": {"agree": 6, "disagree": 0}, "on_each_pair's_order": {"agree": 15, "disagree": 0}}}}, "voids": [{"cell": 1, "solution_energy_eV": {"r²SCAN": 2.29, "PBEsol": 2.44, "RPBE": 2.44}, "barrier_eV": {"r²SCAN": 1.45, "PBEsol": 1.51, "RPBE": 1.28}, "top_over_the_element_eV": {"r²SCAN": 3.73, "PBEsol": 3.95, "RPBE": 3.72}, "end_over_start_eV": {"r²SCAN": 0.29, "PBEsol": 0.47, "RPBE": 0.25}, "barrier_in_VASP_on_the_same_structures_eV": {"r²SCAN": 1.44}, "log10_of_the_hop's_rate_per_s": {"100 °C": {"r²SCAN": -6.7, "PBEsol": -7.6, "RPBE": -4.4, "spread": 3.2}, "400 °C": {"r²SCAN": 2.3, "PBEsol": 1.8, "RPBE": 3.6, "spread": 1.8}}, "in_r²SCAN": {"start's_distance_from_the_void_Å": 1.4, "at_the_start": {"neighbours": {"N": {"count": 5, "shortest_Å": 2.59, "mean_Å": 2.73}, "Ta": {"count": 13, "shortest_Å": 2.89, "mean_Å": 3.43}}, "charge_e": 0.64, "volume_Å³": 15.0, "moment_μB": 0.0, "atoms_near": "N -0.91 2.15 1.11; N -0.06 -0.96 -2.47; N 1.69 2.07 -0.12; N -2.77 0.27 0.43; Ta 2.72 0.25 -0.94; Ta -1.62 0.72 2.32; Ta 0.29 -2.58 -1.37; N 2.73 -0.40 1.00; Ta -2.26 2.07 -0.42; N -1.54 -1.62 2.29; Ta 2.15 1.49 1.96; Ta -2.10 -0.83 -2.53; Ta -0.55 -3.27 1.25; Ta 2.41 -2.60 0.60"}, "host_atoms_displaced_over_1_Å_at_the_start": {"N": 3, "Ta": 1}, "rise_in_the_cell's_pressure_on_insertion_GPa": 4.29, "estimated_change_at_a_relaxed_volume_eV": {"solution_energy": -0.37, "barrier": -0.15}, "at_the_top": {"neighbours": {"N": {"count": 5, "shortest_Å": 2.53, "mean_Å": 2.66}, "Ta": {"count": 12, "shortest_Å": 3.01, "mean_Å": 3.43}}, "charge_e": 0.67, "volume_Å³": 15.0, "moment_μB": 0.0, "atoms_near": "N 0.18 -1.57 -1.97; N -0.51 1.72 1.79; N 2.00 1.48 0.55; N -2.49 -0.06 1.05; N 0.80 1.48 -2.46; Ta -2.25 1.90 0.57; Ta 2.98 -0.31 -0.25; Ta -1.19 0.20 2.85; Ta -1.84 -1.51 -2.02; Ta 0.74 -2.99 -0.68; N -2.66 0.42 -1.87; N -1.03 -1.88 2.48; Ta 0.91 -0.35 -3.27; Ta 0.80 3.11 -1.23; Ta 0.95 3.04 1.55; Ta -2.63 -2.18 1.05"}, "moving_most_across_the_top": "Ta, 3.0 Å from the guest", "at_the_end": {"neighbours": {"N": {"count": 7, "shortest_Å": 2.46, "mean_Å": 2.73}, "Ta": {"count": 14, "shortest_Å": 3.02, "mean_Å": 3.5}}, "charge_e": 0.7, "volume_Å³": 14.4, "moment_μB": 0.0}, "jump_Å": 2.32, "neighbours_left_behind": 6, "other_atoms_that_moved_over_1_Å": ["Ta 2.7", "N 1.3", "N 1.2"], "band": [[0.0, 0.0], [0.4, 0.5], [0.9, 1.58], [1.5, 0.97], [1.6, 1.01], [1.4, 1.02], [1.6, 1.23], [1.8, 1.28], [1.9, 1.35], [2.1, 0.77], [2.3, 0.31]], "other_bands'_tops_eV": ["2.99 (unfinished)", "5.84 (unfinished)"], "moved_with_spin": false, "rise_in_the_cell's_pressure_from_start_to_top_GPa": 0.82}}, {"cell": 1, "solution_energy_eV": {"PBEsol": 4.18, "RPBE": 4.75}, "barrier_eV": {"RPBE": 1.71}, "top_over_the_element_eV": {"PBEsol": 5.96, "RPBE": 6.46}, "end_over_start_eV": {"PBEsol": 1.32, "RPBE": 1.19}, "log10_of_the_hop's_rate_per_s": {"100 °C": {"r²SCAN": -11.1, "PBEsol": -11.1, "RPBE": -10.2, "spread": 0.9}, "400 °C": {"r²SCAN": -0.1, "PBEsol": -0.1, "RPBE": 0.4, "spread": 0.5}}, "in_r²SCAN": {"start's_distance_from_the_void_Å": 0.3, "at_the_start": {"neighbours": {"N": {"count": 5, "shortest_Å": 2.36, "mean_Å": 2.67}, "Ta": {"count": 13, "shortest_Å": 2.6, "mean_Å": 3.27}}, "charge_e": 0.51, "volume_Å³": 12.8, "moment_μB": 0.0, "atoms_near": "N -0.57 1.17 -1.97; N -1.29 -0.95 1.85; Ta 0.24 0.39 2.56; Ta 1.22 -2.16 1.00; N -1.60 -1.41 -1.70; N 2.45 1.34 0.09; Ta 1.70 1.24 -1.85; Ta -1.31 2.50 -0.57; Ta -2.57 -1.46 0.10; N 2.05 -0.58 2.16; Ta -0.29 -0.56 -3.11; Ta 1.11 2.93 0.72; Ta 2.32 -1.88 -1.48; Ta -0.46 -3.17 -1.41; Ta -2.75 0.36 -2.27"}, "host_atoms_displaced_over_1_Å_at_the_start": {}, "rise_in_the_cell's_pressure_on_insertion_GPa": 2.36, "estimated_change_at_a_relaxed_volume_eV": {"solution_energy": -0.11, "barrier": -0.15}, "at_the_top": {"neighbours": {"N": {"count": 3, "shortest_Å": 2.38, "mean_Å": 2.52}, "Ta": {"count": 12, "shortest_Å": 2.47, "mean_Å": 3.26}}, "charge_e": 0.48, "volume_Å³": 13.6, "moment_μB": 0.0, "atoms_near": "N 0.38 -1.65 1.67; N 1.05 0.52 -2.09; Ta 0.60 2.20 -0.96; Ta -0.94 -2.42 0.10; N -0.20 -2.14 -1.79; Ta -1.37 -0.32 2.47; Ta -1.35 -0.39 -2.51; Ta 1.86 -0.25 2.36; Ta 0.32 2.04 2.55; N 0.81 3.21 0.95; Ta 1.17 -1.27 -3.10; Ta 2.75 2.14 0.77"}, "moving_most_across_the_top": "the guest", "at_the_end": {"neighbours": {"N": {"count": 4, "shortest_Å": 2.59, "mean_Å": 2.96}, "Ta": {"count": 14, "shortest_Å": 2.62, "mean_Å": 3.36}}, "charge_e": 0.44, "volume_Å³": 14.0, "moment_μB": 0.0}, "jump_Å": 3.36, "neighbours_left_behind": 10, "other_atoms_that_moved_over_1_Å": ["Ta 1.8", "Ta 1.2"], "band": [[0.0, 0.0], [0.1, 0.19], [0.1, 0.18], [0.1, 0.43], [0.1, 0.91], [0.4, 1.08], [1.1, 1.53], [1.7, 1.7], [2.3, 1.52], [2.9, 1.32], [3.4, 1.27]], "other_bands'_tops_eV": ["1.88", "2.00", "2.00 (unfinished)", "2.16 (unfinished)"], "moved_with_spin": false, "rise_in_the_cell's_pressure_from_start_to_top_GPa": 1.26}}, {"cell": 2, "solution_energy_eV": {"r²SCAN": 6.91, "PBEsol": 6.79, "RPBE": 6.95}, "barrier_eV": {"r²SCAN": 0.66, "PBEsol": 0.29, "RPBE": 0.58}, "top_over_the_element_eV": {"r²SCAN": 7.56, "PBEsol": 7.08, "RPBE": 7.52}, "end_over_start_eV": {"r²SCAN": 0.54, "PBEsol": 0.09, "RPBE": 0.5}, "log10_of_the_hop's_rate_per_s": {"100 °C": {"r²SCAN": 4.0, "PBEsol": 8.9, "RPBE": 5.1, "spread": 4.9}, "400 °C": {"r²SCAN": 8.2, "PBEsol": 11.0, "RPBE": 8.8, "spread": 2.8}}, "in_r²SCAN": {"start's_distance_from_the_void_Å": 1.8, "at_the_start": {"neighbours": {"N": {"count": 3, "shortest_Å": 2.54, "mean_Å": 2.72}, "Ta": {"count": 12, "shortest_Å": 2.45, "mean_Å": 3.15}}, "charge_e": 0.41, "volume_Å³": 13.0, "moment_μB": 0.0, "atoms_near": "Ta -2.09 0.70 -1.07; N -2.30 -0.55 0.92; Ta 2.18 0.02 1.33; N -0.04 -2.64 0.06; Ta -0.60 -1.86 1.94; N -1.75 -1.37 -1.98; Ta 0.10 -1.05 -2.81; Ta 0.72 1.95 -2.40; Ta -2.21 1.35 1.90; Ta 2.06 -2.46 0.19; Ta 1.80 2.71 0.47; Ta 2.86 -0.05 -1.71; Ta -2.27 -2.47 -0.24; Ta 0.42 1.29 3.19; N -1.46 2.62 -1.86"}, "host_atoms_displaced_over_1_Å_at_the_start": {"Ta": 1}, "rise_in_the_cell's_pressure_on_insertion_GPa": 4.82, "estimated_change_at_a_relaxed_volume_eV": {"solution_energy": -0.46, "barrier": 0.12}, "at_the_top": {"neighbours": {"N": {"count": 4, "shortest_Å": 2.39, "mean_Å": 2.66}, "Ta": {"count": 13, "shortest_Å": 2.62, "mean_Å": 3.22}}, "charge_e": 0.44, "volume_Å³": 12.9, "moment_μB": 0.0, "atoms_near": "N -0.66 -1.82 1.40; N -2.39 -0.32 -0.76; N 0.91 1.26 -2.06; Ta -1.14 0.28 -2.34; Ta 2.38 1.05 -0.55; Ta 1.53 -1.63 1.63; Ta 1.28 1.02 2.44; Ta -2.39 1.70 0.27; Ta -0.35 -2.97 -0.26; Ta 0.04 2.93 -1.19; N 2.86 0.15 1.37; Ta -2.85 -1.44 0.98; Ta -1.15 -0.61 3.08; Ta 1.54 -0.41 -3.13; Ta 2.46 -2.25 -1.15"}, "moving_most_across_the_top": "the guest", "at_the_end": {"neighbours": {"N": {"count": 3, "shortest_Å": 2.42, "mean_Å": 2.47}, "Ta": {"count": 13, "shortest_Å": 2.58, "mean_Å": 3.17}}, "charge_e": 0.43, "volume_Å³": 12.3, "moment_μB": 0.0}, "jump_Å": 2.17, "neighbours_left_behind": 5, "other_atoms_that_moved_over_1_Å": ["Ta 1.3", "N 1.1"], "band": [[0.0, 0.0], [0.2, 0.28], [0.3, 0.63], [0.6, 0.5], [1.2, 0.66], [1.7, 0.66], [2.0, 0.61], [2.2, 0.51]], "other_bands'_tops_eV": ["0.94 (unfinished)"], "moved_with_spin": false, "rise_in_the_cell's_pressure_from_start_to_top_GPa": -0.69}}, {"cell": 2, "took_the_site_of_a_host_atom": "N", "solution_energy_eV": {"r²SCAN": 2.75, "PBEsol": 2.73, "RPBE": 3.12}, "barrier_eV": {"r²SCAN": 5.85, "PBEsol": 5.66, "RPBE": 5.38}, "top_over_the_element_eV": {"r²SCAN": 8.59, "PBEsol": 8.38, "RPBE": 8.5}, "end_over_start_eV": {"r²SCAN": 3.05, "PBEsol": 2.79, "RPBE": 2.84}, "log10_of_the_hop's_rate_per_s": {"100 °C": {"r²SCAN": -66.1, "PBEsol": -63.5, "RPBE": -59.8, "spread": 6.3}, "400 °C": {"r²SCAN": -30.6, "PBEsol": -29.2, "RPBE": -27.2, "spread": 3.4}}, "in_r²SCAN": {"start's_distance_from_the_void_Å": 1.3, "at_the_start": {"neighbours": {"N": {"count": 7, "shortest_Å": 2.5, "mean_Å": 2.77}, "Ta": {"count": 16, "shortest_Å": 2.75, "mean_Å": 3.47}}, "charge_e": 0.58, "volume_Å³": 13.5, "moment_μB": 0.0}, "host_atoms_displaced_over_1_Å_at_the_start": {"N": 1}, "rise_in_the_cell's_pressure_on_insertion_GPa": 3.63, "estimated_change_at_a_relaxed_volume_eV": {"solution_energy": -0.26, "barrier": -0.45}, "at_the_top": {"neighbours": {"N": {"count": 4, "shortest_Å": 2.27, "mean_Å": 2.63}, "Ta": {"count": 13, "shortest_Å": 2.51, "mean_Å": 3.38}}, "charge_e": 0.46, "volume_Å³": 13.4, "moment_μB": 0.0, "atoms_near": "N -1.13 -1.93 0.39; Ta -1.16 1.33 -1.78; Ta 1.16 -2.11 0.72; Ta 1.72 1.94 0.04; N 2.42 0.19 -0.94; N -0.35 2.44 0.88; Ta 0.30 1.23 2.60; N 0.78 2.29 -1.82; Ta -2.82 -1.00 -0.59; N -2.34 -0.13 -2.50; Ta -2.58 2.42 0.23; Ta 1.91 0.69 -2.91"}, "moving_most_across_the_top": "the guest", "at_the_end": {"neighbours": {"N": {"count": 4, "shortest_Å": 2.43, "mean_Å": 2.61}, "Ta": {"count": 13, "shortest_Å": 2.52, "mean_Å": 3.2}}, "charge_e": 0.47, "volume_Å³": 12.5, "moment_μB": 0.0}, "jump_Å": 4.3, "neighbours_left_behind": 17, "other_atoms_that_moved_over_1_Å": ["Ta 1.9", "N 1.7", "N 1.0"], "band": [[0.0, 0.0], [0.2, 0.34], [0.2, 0.51], [0.1, 0.97], [0.8, 2.94], [1.8, 5.2], [2.5, 5.8], [3.2, 5.59], [3.9, 4.2], [4.1, 3.4], [4.3, 2.94]], "moved_with_spin": false, "rise_in_the_cell's_pressure_from_start_to_top_GPa": 2.38}}, {"cell": 3, "solution_energy_eV": {"r²SCAN": 2.49, "PBEsol": 2.49, "RPBE": 2.6}, "barrier_eV": {"r²SCAN": 5.96, "PBEsol": 5.84, "RPBE": 5.73}, "top_over_the_element_eV": {"r²SCAN": 8.44, "PBEsol": 8.33, "RPBE": 8.33}, "end_over_start_eV": {"r²SCAN": 5.49, "PBEsol": 5.42, "RPBE": 5.36}, "log10_of_the_hop's_rate_per_s": {"100 °C": {"r²SCAN": -67.5, "PBEsol": -66.0, "RPBE": -64.5, "spread": 3.0}, "400 °C": {"r²SCAN": -31.4, "PBEsol": -30.6, "RPBE": -29.8, "spread": 1.6}}, "host_settled_in_another_run_by_eV": {"r²SCAN": 1.31}, "in_r²SCAN": {"start's_distance_from_the_void_Å": 1.2, "at_the_start": {"neighbours": {"N": {"count": 5, "shortest_Å": 2.48, "mean_Å": 2.76}, "Ta": {"count": 13, "shortest_Å": 2.86, "mean_Å": 3.45}}, "charge_e": 0.64, "volume_Å³": 15.1, "moment_μB": 0.0, "atoms_near": "N -0.90 2.20 -0.71; N 2.19 -0.10 1.26; N -2.07 -1.69 0.11; Ta -1.21 1.00 -2.39; Ta 1.00 -1.54 2.22; N 1.72 -1.31 -2.01; Ta -1.44 -2.14 -1.76; N 2.11 2.26 -0.73; Ta 2.89 -1.46 -0.34; Ta -0.50 3.07 1.15; Ta 1.99 0.88 -2.57; Ta -2.78 -0.89 1.81; Ta 1.15 1.05 3.09"}, "host_atoms_displaced_over_1_Å_at_the_start": {"N": 4, "Ta": 5}, "rise_in_the_cell's_pressure_on_insertion_GPa": 3.37, "estimated_change_at_a_relaxed_volume_eV": {"solution_energy": -0.3, "barrier": -0.39}, "at_the_top": {"neighbours": {"N": {"count": 3, "shortest_Å": 2.34, "mean_Å": 2.57}, "Ta": {"count": 11, "shortest_Å": 2.38, "mean_Å": 3.25}}, "charge_e": 0.42, "volume_Å³": 13.5, "moment_μB": 0.0, "atoms_near": "N -1.00 -1.48 -1.51; Ta -0.73 2.22 -0.46; Ta 1.55 -0.73 1.81; N 1.21 2.22 0.48; N -1.95 0.46 1.93; Ta 0.22 -2.78 -0.08; Ta -1.96 0.16 -2.37; Ta 2.46 1.59 -0.96; Ta -1.37 -1.57 2.45; N 1.98 0.55 -2.65; Ta -3.45 0.08 0.57"}, "moving_most_across_the_top": "the guest", "at_the_end": {"neighbours": {"N": {"count": 4, "shortest_Å": 2.36, "mean_Å": 2.62}, "Ta": {"count": 12, "shortest_Å": 2.46, "mean_Å": 3.2}}, "charge_e": 0.4, "volume_Å³": 12.5, "moment_μB": 0.0}, "jump_Å": 4.91, "neighbours_left_behind": 16, "other_atoms_that_moved_over_1_Å": ["N 1.4"], "band": [[0.0, 0.0], [0.6, 0.3], [1.3, 1.13], [1.9, 1.96], [2.3, 3.36], [2.8, 4.58], [3.4, 5.68], [3.9, 6.04], [4.4, 5.91], [4.7, 5.72], [4.9, 5.63]], "moved_with_spin": false, "rise_in_the_cell's_pressure_from_start_to_top_GPa": 1.98}}, {"cell": 3, "took_the_site_of_a_host_atom": "Ta", "solution_energy_eV": {"r²SCAN": 2.16, "PBEsol": 2.1, "RPBE": 2.21}, "barrier_eV": {"PBEsol": 1.42, "RPBE": 1.23}, "top_over_the_element_eV": {"r²SCAN": 3.52, "PBEsol": 3.52, "RPBE": 3.44}, "end_over_start_eV": {"r²SCAN": 1.06, "PBEsol": 1.14, "RPBE": 0.97}, "log10_of_the_hop's_rate_per_s": {"100 °C": {"r²SCAN": -5.5, "PBEsol": -6.3, "RPBE": -3.7, "spread": 2.6}, "400 °C": {"r²SCAN": 3.0, "PBEsol": 2.5, "RPBE": 3.9, "spread": 1.4}}, "in_r²SCAN": {"start's_distance_from_the_void_Å": 2.2, "at_the_start": {"neighbours": {"N": {"count": 4, "shortest_Å": 2.49, "mean_Å": 2.54}, "Ta": {"count": 13, "shortest_Å": 2.89, "mean_Å": 3.34}}, "charge_e": 0.63, "volume_Å³": 14.2, "moment_μB": 0.0, "atoms_near": "N 1.59 -1.61 1.04; N 0.16 2.48 0.10; N 0.41 -1.54 -2.00; N -0.86 -1.11 2.24; Ta -0.78 2.25 -1.63; Ta 0.66 2.06 2.08; Ta -1.35 -2.52 -1.27; Ta 1.21 -0.50 2.87; Ta -1.07 -0.31 -3.09; Ta 1.61 -2.83 -0.67; Ta -0.13 -2.92 1.63; N -3.20 0.36 1.08; Ta -2.75 -1.62 1.20; Ta 2.24 -0.58 -2.51; Ta 3.35 -0.66 0.30; Ta -3.25 0.43 -1.14; N -1.43 2.35 2.12; Ta -1.69 0.57 3.06"}, "host_atoms_displaced_over_1_Å_at_the_start": {"N": 2, "Ta": 3}, "rise_in_the_cell's_pressure_on_insertion_GPa": 5.67, "estimated_change_at_a_relaxed_volume_eV": {"solution_energy": -0.65, "barrier": -0.18}, "at_the_top": {"neighbours": {"N": {"count": 2, "shortest_Å": 2.48, "mean_Å": 2.64}, "Ta": {"count": 14, "shortest_Å": 2.63, "mean_Å": 3.49}}, "charge_e": 0.56, "volume_Å³": 15.2, "moment_μB": 0.0, "atoms_near": "N -1.81 1.37 1.00; Ta 0.30 -1.81 -1.87; Ta 1.54 -1.86 1.29; N 2.73 -0.22 0.59; Ta -0.31 2.79 0.70; Ta 1.81 0.64 2.52; Ta -2.93 1.08 -0.61; Ta -0.76 0.53 -3.05; N -1.49 -2.62 -1.07; N -0.35 -2.65 1.83; Ta -1.35 0.96 2.96; N 1.54 2.70 1.76"}, "moving_most_across_the_top": "the guest", "at_the_end": {"neighbours": {"N": {"count": 5, "shortest_Å": 2.49, "mean_Å": 2.81}, "Ta": {"count": 13, "shortest_Å": 2.62, "mean_Å": 3.37}}, "charge_e": 0.57, "volume_Å³": 14.4, "moment_μB": 0.0}, "jump_Å": 3.4, "neighbours_left_behind": 11, "other_atoms_that_moved_over_1_Å": [], "band": [[0.0, 0.0], [0.5, 0.22], [1.1, 0.87], [1.7, 1.22], [2.4, 1.41], [3.0, 1.27], [3.4, 1.15]], "other_bands'_tops_eV": ["1.41"], "moved_with_spin": false, "rise_in_the_cell's_pressure_from_start_to_top_GPa": 0.74}}], "run_times": ["a search for paths on the learned potential PET-MAD-S 1.6 (109 atoms): 2,562 s on 16 vCPUs (AMD EPYC).", "r²SCAN relaxations and elastic bands in our DFT code, for a guest in a void, 11 runs (109 atoms): 718 to 10,127 s each on 16 vCPUs (AMD EPYC, AMD EPYC 9755, Intel Xeon).", "searches for saddles and their ends with a learned potential, and not DFT, 6 runs (109 atoms): 4 to 35 s each on one shared H100.", "searches for lower electronic states, and single points in r²SCAN, PBEsol and RPBE, in our DFT code, 5 runs (109 atoms): 4,539 to 14,965 s each on 16 vCPUs (AMD EPYC, AMD EPYC 9R45, Intel Xeon, Intel Xeon Platinum 8259CL).", "a search for paths on the learned potential PET-MAD-S 1.6 (109 atoms): 2,094 s on 4 vCPUs (AMD EPYC).", "searches for lower electronic states, and single points in r²SCAN, PBEsol and RPBE, in our DFT code, 2 runs (108 to 109 atoms): 56 to 145 s each on one H100.", "r²SCAN relaxation of an element's crystal in our DFT code (1 atoms): 8 s on 8 vCPUs (AMD EPYC).", "PBEsol relaxation of an element's crystal in our DFT code (1 atoms): 7 s on 8 vCPUs (AMD EPYC).", "RPBE relaxation of an element's crystal in our DFT code (1 atoms): 8 s on 8 vCPUs (AMD EPYC).", "searches for lower electronic states, and single points in r²SCAN, PBEsol and RPBE, in our DFT code, 2 runs (108 atoms): 59 to 64 s each on one H200."]}